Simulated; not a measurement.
{"formula": "K2Tl2MnCl6", "space_group": "C2/m", "property": "magnetic ordering temperature, exchange couplings and magnons", "method": {"name": "r²SCAN+U+rVV10 (U = 1.7 eV on Mn) fit to collinear orders' energies, with a classical Monte Carlo", "program": "The DFT code and UppASD 6.0.2", "known_error": "On oxides and fluorides with a U it was mostly too low, and came within a quarter of the measured ordering temperature for 7 of 9 in our first test but only 1 of 11 in a second, where it gave 0.1 to 2 times the measured one, and it was far too high for a ferromagnetic iodide."}, "notes": ["These values belong to the calculated collinear order, which may well not be the real one, and another order would have others.", "The couplings are from the energies of collinear orders, with the relaxed crystal held. 10 runs were made, in cells of up to 22 atoms. The k-meshes have 18 to 20 points.", "The Curie–Weiss temperature is much rougher than an ordering temperature, and can have the wrong sign where couplings compete.", "With the same couplings, quantum spins S would have mean-field and Curie–Weiss temperatures (S + 1)/S times as large as these classical ones.", "With a U the couplings and magnons may still be too strong. Classical spins order too low, which can hide that in the temperature.", "The values leave out spin–orbit coupling.", "The remaining notes are on the crystal's structure and ground state.", "In our tests on five chlorides and bromides, the gap in r²SCAN with a U was up to 1.5 eV too narrow.", "With spin–orbit coupling a gap in r²SCAN+U+rVV10 is usually too narrow, so it needn't be nearer the real one than the gap without.", "r²SCAN+U+rVV10 can choose the wrong magnetic order, or give one to a crystal that really has none."], "caution": "Some of these results are doubtful; see the notes after them.", "values": {"neel_temperature_K": null}, "structure": {"cell": {"a": 7.661, "b": 12.405, "c": 7.403, "beta": 108.84}, "sites": [["K", "4g", 0, 0.342, 0], ["Tl", "4h", 0, 0.1841, 0.5], ["Mn", "2a", 0, 0, 0], ["Cl", "4i", 0.1957, 0, 0.7721], ["Cl", "8j", 0.2107, 0.1443, 0.2071]], "relaxed_in": "r²SCAN+U+rVV10 (U = 1.7 eV on Mn)", "starting_structure": "a calculated one from the Alexandria database"}, "ground_state": {"method": "r²SCAN+U+rVV10", "program": "dft", "energy_above_hull_meV_per_atom": 53, "magnetic_order": "antiferromagnetic", "kind_of_order_is_decided_in_this_method": false}, "notes_on_the_results": {"notes": ["The fit is too poor for any of the figures below to be given as a value. Such a misfit comes from couplings of more than two spins, from orbitals that are filled differently in different orders, or from longer couplings than could be fitted.", "They are fitted to E = −Σ J e·e over pairs of unit vectors, so a positive J favours parallel spins. There are 4 couplings, out to 8.8 Å, which take in those of longer bonds. Of the couplings, 3 are too small to tell from none, and taken as none. The fit misses the energies by 0.10 meV per spin, where those energies span 0.47 meV per spin. The spins are Mn 5.0 μB, by the orders' net moments.", "The chief couplings in meV, each with the first atom's number of such neighbours and how their spins lie: Mn–Mn −0.16 (2 at 8.77 Å, opposed).", "All of one atom's couplings add up to: Mn +0.32 meV. In such a sum each counts as positive where it favours this order. In the model, parallel spins lie 0.32 meV per spin above this order, with the structure held.", "In the model this order is stable against every small turn, so no spiral, canting or other order lies lower.", "In a classical Monte Carlo (UppASD) it orders at 0.04 K, against 1.2 K in mean field. Its couplings of over a twentieth of the strongest join the spins only into chains. The Monte Carlo's figure then rests on what little holds the order together, and on the shape of the sample that was simulated, so it isn't given as a value. Whether and where the real crystal orders would also depend on quantum fluctuations and on the anisotropy, which is left out. The Curie–Weiss temperature is −1.2 K for these classical spins.", "Magnons, by UppASD's linear spin-wave theory without anisotropy: their band is 0.13 meV wide, and long waves travel at 0.17 km/s in the fastest direction. The long waves' speed in the slowest direction couldn't be settled. But the long waves depend too much on distant couplings for that to be given as a value.", "The remaining notes are on the crystal's structure and ground state.", "The magnetic order is undecided, since the lowest states are too close to rank with confidence. The spins lie 7.3 Å or more apart and hardly couple, so they would be paramagnetic at all but the lowest temperatures.", "The gap depends on the order: in r²SCAN+U+rVV10 and on the same k-points, another state, with a net moment of 5.0 μB per formula unit, has a gap that is 0.14 eV narrower."]}, "run_times": {"this_property": ["r²SCAN+U+rVV10 single point, 10 runs (22 atoms, spin-polarised): from 12 s (18 k-points) to 31 s (20 k-points) on 16 vCPUs (Intel Xeon), summing to 2.9 min.", "UppASD, classical Heisenberg Monte Carlo temperature scan with the model's ground state and spin waves (2 spins and 2 couplings per cell, supercells of some thousands of spins): 29 s on 16 vCPUs (AMD EPYC).", "Together these used 53 vCPU-minutes."]}}